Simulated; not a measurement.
{"formula": "Fe2Pd3Pt", "space_group": "Cmcm", "property": "magnetic ground state among collinear orders", "method": {"name": "r²SCAN", "program": "dft", "known_error": "On metals of V to Ni other than oxides and halides in our tests, it told rightly whether a magnet has a net moment or is an antiferromagnet in 82 of 96, made strong magnets' net moments 14% too large on average, and gave moments to 13 of 22 that have no magnetic order. Its competing phases and elements may have used any of our builds. Put on one zero, their energies agreed within 0.13 meV per atom in nine of ten, but about one magnetic run in fifty ended in another state."}, "notes": ["The moments are spins alone, and a site's is that within a sphere whose radius is about 0.4 of its atom's shortest bond.", "A label such as Fe1 counts that element's sites, in the structure's order.", "The values with spin–orbit coupling rest on a further run, with no atom moved and the spins started along c. All the others leave it out.", "Moments that are too large can reverse the polarisation's sign, as they do in iron.", "r²SCAN puts the magnetic metals Cr, Fe and Co too low in energy beside many of their compounds, so one that has been made can seem unstable, most of all where that element is among its competing phases.", "In our tests r²SCAN made most magnetic metals' net moments too large, a few by over half. A weak moment can be several times too large, and even a large one may not be real."], "caution": "Some of these results are doubtful; see the notes after them.", "structure": {"cell": {"a": 2.794, "b": 13.726, "c": 8.926}, "sites": [["Fe", "4a", 0, 0, 0], ["Fe", "4c", 0, 0.2062, 0.25], ["Pd", "4c", 0, 0.8657, 0.25], ["Pd", "8f", 0, 0.3362, 0.5088], ["Pt", "4c", 0, 0.5411, 0.25]], "relaxed_in": "r²SCAN", "starting_structure": "a calculated one from the Alexandria database"}, "values": {"magnetic_order": "ferromagnetic", "kind_of_order_is_decided_in_this_method": true, "net_moment_μB_per_formula_unit": 7.81, "magnetisation_T": 1.06, "site_moments_μB": {"Fe1": 3.42, "Fe2": 3.41, "Pd1": 0.26, "Pd2": 0.31, "Pt": 0.38}, "spin_polarisation_at_fermi_level_percent": -49, "with_spin_orbit": {"sizes_of_spin_moments_μB": {"Fe": 3.43, "Pd": 0.32, "Pt": 0.4}, "net_spin_moment_μB_per_formula_unit": 7.95}, "without_it_on_the_same_k_points": {"sizes_of_spin_moments_μB": {"Fe": 3.44, "Pd": 0.33, "Pt": 0.41}, "net_spin_moment_μB_per_formula_unit": 7.98}, "list_of_orders": [{"order": "parallel spins", "energy_meV_per_magnetic_atom": 0}, {"order": "spins opposed in none of the Fe1–Fe1 pairs at 2.80 Å, none of the Fe1–Fe2 pairs at 3.60 Å, all at 4.82 Å and all of the Fe2–Fe2 pairs at 4.83 Å", "energy_meV_per_magnetic_atom": 61}, {"order": "spins opposed in all of the Fe1–Fe1 pairs at 2.80 Å, none of the Fe1–Fe2 pairs at 3.60 Å, half at 4.82 Å and half of the Fe2–Fe2 pairs at 4.83 Å", "energy_meV_per_magnetic_atom": 106}]}, "ground_state": {"method": "r²SCAN", "program": "dft", "energy_above_hull_meV_per_atom": 16}, "notes_on_the_results": {"notes": ["By their coarse meshes of k-points, the list's energies can be several meV off.", "The polarisation is averaged over about 0.1 eV, and is negative since it favours the minority spin.", "In a separate calculation of its elastic constants at 0 K, a strain lowered the structure's energy, so it came out mechanically unstable. These values are for it undistorted.", "The search of magnetic orders also led to another form, with space group Cmc2_1 and 14.27 Å³ per atom, which is 20 meV per atom lower, and which the energy above the hull doesn't count. That form is ferromagnetic, with moments of up to 3.43 μB within atomic spheres.", "This is the lowest state, but for one that is told of below, found from 14 collinear starts. The list's distances and energies, per Fe, are from rougher runs with fewer k-points, on the structure relaxed from parallel spins. With the two compared states relaxed and with the full k-points, the best other state (spins opposed in none of the Fe1–Fe1 pairs at 2.80 Å, half of Fe1–Fe2 at 3.60 Å, half at 4.82 Å and all of Fe2–Fe2 at 4.83 Å) lies 54 meV per Fe higher. The list leaves out further states, from +124 up.", "The best other state, which lay at +155 meV per Fe in the rougher runs, has relaxed into a structure that differs from the ground state's by a strain of up to 1.2% and shifts of up to 0.56 Å. A start with parallel spins that is relaxed from there ends in another form, 20 meV per atom below the one whose results are given here. So the difference between the orders holds a change of structure, and isn't only a coupling of the spins."]}}